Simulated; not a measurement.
{"formula": "Mg5Ni3O8", "space_group": "R-3m", "property": "effective masses", "method": {"name": "r²SCAN+U without spin–orbit coupling or phonons, as the bare bands' conductivity masses, averaged over each edge's carriers at 300 K", "program": "The DFT code and BoltzTraP2 26.3.1"}, "notes": ["A carrier's mass is the harmonic mean over directions.", "The distance to the next band is the least at one k-point, among the states within 0.1 eV of the edge.", "The moments are held in their order, which a real crystal may have lost at 300 K. Another order, even of nearly the same energy, can halve or double a heavy mass.", "Values are capped at 50 mₑ. A heavier mass is only rough, and the interpolation's noise can make it far too light.", "These masses can depend strongly on the U, and with the same U two codes differed by a quarter in one of our tests. Real carriers in such a crystal may hop as small polarons, which are left out.", "The remaining notes are on the crystal's structure and ground state.", "In our tests on oxides of divalent Mn or Ni, the gap in r²SCAN with a U was mostly too narrow, by up to 1.8 eV.", "r²SCAN+U can choose the wrong magnetic order, or give one to a crystal that really has none."], "caution": "Some of these results are doubtful; see the notes after them.", "structure": {"cell": {"a": 5.943, "c": 14.478}, "sites": [["Mg", "3a", 0, 0, 0], ["Mg", "3b", 0, 0, 0.5], ["Mg", "9d", 0.5, 0, 0.5], ["Ni", "9e", 0.5, 0, 0], ["O", "6c", 0, 0, 0.2492], ["O", "18h", 0.1658, 0.8342, 0.0842]], "relaxed_in": "r²SCAN+U (U = 2.4 eV on Ni)", "starting_structure": "a calculated one from the Alexandria database"}, "values": {"electron_mass_mₑ": 5.3, "electron_masses_by_direction_mₑ": {"in the ab plane": 4.2, "along c": 12}, "electron_density_of_states_mass_mₑ": 11, "effective_density_of_conduction_states_at_300_K_per_cm3": 9.4e+20, "distance_to_the_next_conduction_band_of_its_spin_eV": 0.03, "hole_mass_mₑ": 3.5, "hole_masses_by_direction_mₑ": {"in the ab plane": 2.4, "along c": "over 50"}, "hole_density_of_states_mass_mₑ": 6.8, "effective_density_of_valence_states_at_300_K_per_cm3": 4.4e+20, "distance_to_the_next_valence_band_of_its_spin_eV": 0.0}, "ground_state": {"method": "r²SCAN+U", "program": "dft", "energy_above_hull_meV_per_atom": 8, "magnetic_order": "antiferromagnetic"}, "notes_on_the_results": {"notes": ["Holes: 2.38 mₑ in the ab plane and 140 along c, with a harmonic mean of 3.54. Their density-of-states mass, with all bands and valleys, is 6.79 mₑ. Two bands of one spin meet at the edge.", "The magnetic cell is twice as large as the crystal's primitive cell. That folds the bands, so the next band can be the same one, brought from another wavevector."], "on_the_method": {"known_error": "We have no test on magnets or on bands as narrow as its electrons' and holes', whose masses depend strongly on the functional and the U, and whose real carriers often hop as small polarons."}}, "run_times": {"this_property": ["r²SCAN+U single point with band energies, 6 runs (32 atoms, 200 k-points, spin-polarised): from 16 s (bands at 1 k-point) to 87 s (bands at 320 k-points) on 16 vCPUs (AMD EPYC), summing to 4.8 min.", "BoltzTraP2, band interpolation and Boltzmann transport (32 atoms, 26 bands, 253 irreducible k-points): 10 s on 4 vCPUs (AMD EPYC).", "Together these used 77 vCPU-minutes."]}}